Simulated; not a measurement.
{"formula": "Mn5PdPt6", "space_group": "Immm", "property": "orbital make-up of the electronic states", "method": {"name": "r²SCAN, with Löwdin's projections of the states", "program": "our DFT code", "known_error": "In our tests on 61 crystals, our DFT code and VASP agreed within 0.05 eV on a centre and 1 point on a share nine times in ten, but another choice of orbitals often changes a share by 10 to 60% of itself, and typically moves a centre by 0.1 eV, or by 0.3 for an early metal's d and 0.7 for a metal's p."}, "notes": ["Our DFT code projects the states on free atoms' orbitals, made orthogonal by Löwdin's method, and our own script averages over energy, so counts and shares are approximate.", "A shell's centre is the mean energy of the middle 80% of its filled states, over all its element's atoms, and its marks are the means around their 10% and 90% points. Its count includes its share of the bonds, so a formally empty shell has one too.", "Energies are from the Fermi level, and states are counted down to −12 eV. A shell may have gaps between its marks, so its centre is a mean and needn't be a level. Weight in a distant band can pull a mark far out, and the centre too.", "Densities of states are of both spins, and are converged to about 5%, except beside narrow peaks and in dips. Those at the Fermi level are averaged over about 0.1 eV, so beside a steep edge they take in its tail.", "The rest of the states lies in shells that aren't named, such as most elements' outer s, or in no orbital, as between the atoms. Most metals' empty p shells aren't projected on, so their neighbours' counts and shares take in part of that weight.", "These states are calculated without spin–orbit coupling, which would split Pt 5d.", "The remaining notes are on the crystal's structure and ground state.", "r²SCAN can give a metal moments that are too large, or that the real one lacks, and can choose the wrong order.", "r²SCAN's large moments on Mn made several metals' volumes over 5% too large in our tests."], "structure": {"cell": {"a": 3.954, "b": 7.563, "c": 11.869}, "sites": [["Mn", "2a", 0, 0, 0], ["Mn", "4i", 0, 0, 0.3395], ["Mn", "4j", 0.5, 0, 0.1695], ["Pd", "2d", 0.5, 0, 0.5], ["Pt", "4h", 0, 0.261, 0.5], ["Pt", "8l", 0, 0.2436, 0.1682]], "relaxed_in": "r²SCAN", "starting_structure": "a calculated one from the Alexandria database"}, "values": {"filled_shells": {"Mn 3d": {"electrons_per_atom": 5.5, "centre_eV": -3.13, "lower_mark_eV": -5.2, "upper_mark_eV": -1.2}, "Pd 4d": {"electrons_per_atom": 9.3, "centre_eV": -2.76, "lower_mark_eV": -5.2, "upper_mark_eV": -0.8}, "Pt 5d": {"electrons_per_atom": 9.1, "centre_eV": -3.35, "lower_mark_eV": -5.5, "upper_mark_eV": -1.0}}, "states_at_the_fermi_level_per_eV_per_atom": 0.39, "mean_states_per_eV_per_atom_in_ranges_from_the_fermi_level": {"−1.5 to 0 eV": 0.93, "−0.3 to 0 eV": 0.59, "0 to 0.3 eV": 0.28, "0 to 1.5 eV": 0.27}, "shares_at_the_fermi_level_percent": {"Pt 5d": 39, "Mn 3d": 20, "Pd 4d": 13, "the rest": 28}, "states_at_the_fermi_level_per_eV_per_atom_of_its_element": {"Mn 3d": 0.19, "Pd 4d": 0.6, "Pt 5d": 0.31}}, "ground_state": {"method": "r²SCAN", "program": "our DFT code", "energy_above_hull_meV_per_atom": 0, "magnetic_order": "antiferromagnetic"}, "notes_on_the_results": {"notes": ["Within 1.5 eV of the Fermi level the density of states, per eV and atom and averaged over about 0.1 eV, is highest (1.22) at −1.40 eV. Within 1.5 eV of the Fermi level it is lowest (0.13) at +0.70 eV."]}, "run_times": {"this_property": ["Our DFT code, r²SCAN single point with density of states (24 atoms, 135 k-points, 918-point k-mesh for the density of states, spin-polarised): 2.9 min on 16 vCPUs (Intel Xeon)."]}}